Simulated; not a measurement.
{"formula": "La4Si3", "space_group": "I-43d", "property": "Bader charges", "method": {"name": "r²SCAN, with Bader's analysis of the density", "program": "our DFT code", "known_error": "In our tests on over 100 crystals, our DFT code's and VASP's mean charges of an element differed by 0.01 e in the median, and by about 0.3 e at most, in perchlorates, where our DFT code's match a calculation with all the electrons."}, "notes": ["A Bader charge is not an oxidation state: in a salt it's usually smaller, and in an alloy it also counts how the atoms share the space.", "Our own script averages the atoms' charges, and gives any maximum of the density on a bond between two like atoms of a non-metal or metalloid to those atoms.", "Electrons between the atoms, as in an electride, count as an atom's unless the density has a maximum there."], "caution": "The crystal's structure or ground state is in some doubt; see the notes after the results.", "values": {"mean_charges_e": {"La": 1.4, "Si": -1.86}, "mean_basin_volumes_Å3": {"La": 24.7, "Si": 35.1}}, "structure": {"cell": {"a": 9.347}, "sites": [["La", "16c", 0.0665, 0.0665, 0.0665], ["Si", "12a", 0.375, 0, 0.25]], "relaxed_in": "r²SCAN", "starting_structure": "a calculated one, made by putting other elements into a structure from the Materials Project or the Crystallography Open Database and relaxing it with the learned potential PET-OMat"}, "ground_state": {"method": "r²SCAN", "program": "our DFT code", "energy_above_hull_meV_per_atom": 0, "magnetic_order": "none"}, "notes_on_the_results": {"notes": ["The remaining notes are on the crystal's structure and ground state.", "The ground state's bands, in r²SCAN, touch or overlap only slightly, and that functional can close a real gap."]}, "run_times": {"this_property": ["Our DFT code, r²SCAN single point with Bader charges (14 atoms, 6×6×6 k-mesh): 27 s on 4 vCPUs (AMD EPYC)."]}}